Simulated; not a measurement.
{"formula": "RbFeMo2O8", "space_group": "P-3", "property": "magnetic ordering temperature, exchange couplings and magnons", "method": {"name": "r²SCAN+U (U = 2.5 eV on Fe and 2.7 eV on Mo) fit to collinear orders' energies, with a classical Monte Carlo", "program": "The DFT code and UppASD 6.0.2", "known_error": "On oxides and fluorides with a U it was mostly too low, and came within a quarter of the measured ordering temperature for 7 of 9 in our first test but only 1 of 11 in a second, where it gave 0.1 to 2 times the measured one, and it was far too high for a ferromagnetic iodide."}, "notes": ["These values belong to the calculated collinear order, which may well not be the real one, and another order would have others.", "The couplings are from the energies of collinear orders, with the relaxed crystal held. 6 runs were made, in cells of up to 24 atoms. The k-meshes have 24 to 32 points.", "The model leaves out anisotropy, which can hold a collinear order against a small gain.", "The Curie–Weiss temperature is much rougher than an ordering temperature, and can have the wrong sign where couplings compete.", "A coupling's neighbours are the number of such pairs that an atom of its first site has, on average.", "With the same couplings, quantum spins S would have mean-field and Curie–Weiss temperatures (S + 1)/S times as large as these classical ones.", "With a U the couplings and magnons may still be too strong. Classical spins order too low, which can hide that in the temperature.", "The remaining notes are on the crystal's structure and ground state.", "In our tests on oxides, the gap in r²SCAN with a U missed measured ones by 0.5 eV on average, and was about as often too wide as too narrow.", "r²SCAN+U can choose the wrong magnetic order, or give one to a crystal that really has none."], "caution": "Some of these results are doubtful; see the notes after them.", "structure": {"cell": {"a": 5.603, "c": 7.579}, "sites": [["Rb", "1a", 0, 0, 0], ["Fe", "1b", 0, 0, 0.5], ["Mo", "2d", "1/3", "2/3", 0.2726], ["O", "2d", "1/3", "2/3", 0.0454], ["O", "6g", 0.1014, 0.3242, 0.3443]], "relaxed_in": "r²SCAN+U (U = 2.5 eV on Fe and 2.7 eV on Mo)", "starting_structure": "a calculated one from the Materials Project"}, "values": {"neel_temperature_K": null, "mean_field_temperature_K": null, "curie_weiss_temperature_K": -10, "model_keeps_the_order": false, "magnon_bandwidth_meV": null, "mean_spins_with_what_they_induce_μB": {"Fe": 5.0}, "chief_couplings": [{"pair": "Fe–Fe", "distance_Å": 5.6, "neighbours": 6, "spins": "67% opposed", "J_meV": -0.44}, {"pair": "Fe–Fe", "distance_Å": 7.58, "neighbours": 2, "spins": "opposed", "J_meV": -0.01}]}, "measured": ["The measured magnetic order is antiferromagnetic, in a chiral 120° pattern, at low temperature (quoted by Amuneke et al., Chemistry of Materials, 2014).", "The measured Néel temperature is 3.8 K (quoted by Amuneke et al., Chemistry of Materials, 2014).", "A real order can be non-collinear, or repeat over a longer distance than any of the few arrangements that are calculated."], "ground_state": {"method": "r²SCAN+U", "program": "dft", "energy_above_hull_meV_per_atom": 0, "magnetic_order": "antiferromagnetic"}, "notes_on_the_results": {"notes": ["They are fitted to E = −Σ J e·e over pairs of unit vectors, so a positive J favours parallel spins. There are 2 couplings, out to 7.6 Å, which take in those of longer bonds. The fit misses the energies by 0.01 meV per spin, where those energies span 1.8 meV per spin.", "All of one atom's couplings add up to: Fe +0.90 meV. In such a sum each counts as positive where it favours this order. In the model, parallel spins lie 1.8 meV per spin above this order, with the structure held.", "Cooled in UppASD, the model ends in a spiral or canted state, 0.22 meV per spin below this order. That gain is 32.7% of the cooled state's energy. In that state the Fe–Fe pairs at 5.60 Å that are parallel in this order have a mean cosine of −0.50, and the Fe–Fe pairs at 5.60 Å that are opposed in this order have a mean cosine of −0.50.", "In a classical Monte Carlo (UppASD) the cooled state orders at 2.0 K, against 5.2 K in mean field. Since that state isn't the collinear order that was calculated, neither of its temperatures is given as a value. In one direction its order has next to no stiffness, since its layers or chains are hardly coupled or since couplings cancel, and a lone layer or chain of such spins never quite orders. So the Monte Carlo's figure is only an estimate: the temperature at which the order spreads across the finite sample that was simulated, or across one of its layers. Whether and where the real crystal orders would depend on its anisotropy and on quantum fluctuations, which are left out."]}, "run_times": {"this_property": ["r²SCAN+U single point, 4 runs (24 atoms, 24 k-points, spin-polarised): 9 to 13 s each on 16 vCPUs (AMD EPYC), summing to 42 s.", "r²SCAN+U single point, 2 runs (24 atoms, 32 k-points, spin-polarised): 14 to 18 s each on 4 vCPUs (AMD EPYC).", "UppASD, classical Heisenberg Monte Carlo temperature scan with the model's ground state (2 spins and 8 couplings per cell, supercells of some thousands of spins): 20 s on 16 vCPUs (Intel Xeon).", "Together these used 19 vCPU-minutes."]}}